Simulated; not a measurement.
{"formula": "Sb2Se3", "space_group": "Pnma", "property": "a dopant's or impurity's charge states, levels and formation energy", "of": {"defect": "Fe on Sb's site", "site": ["Sb", "4c", 0.3552, 0.25, 0.9615]}, "series": ["Guests on Sb's site in Sb2Se3 (Pnma)", "Fe on Sb's site in different crystals"], "results": {"r²SCAN+rVV10": {"method": {"name": "r²SCAN+rVV10 supercell at one k-point, searched from several starting structures in PBEsol, corrected for its size, and set against HSE06's band edges, with the energies of the states that are stable or nearly so from a larger supercell of 120 atoms at four k-points", "program": "VASP 6.6.1 for the supercells and the alignment of the band edges, and our DFT code for the host's permittivities, gap in HSE06 and competing phases, with our own scripts for the search, the relaxations and the size correction", "known_error": "As it's run here, against 45 measured levels of 3d metals on a site (19 in Si or Ge), this method was 0.21 eV off on average, or 17% of the gap (101% at worst), and mostly too high, where guessing mid-gap is 24% off. Any that it didn't find in the gap (8) count as at its edge. That missed our pass mark, since it often mistook the change from one guest to another. As it's run here, 30 levels of 3d metals were 0.19 eV from measured ones on average, or 22% of their mean depth, and mostly too high. Any that it didn't find in the gap (1) count as at its edge. The tests of the method as it's run here weren't blind: the calculation, and our rules for which values count, were refined after results on those cases had been seen, though nothing was fitted to them. With earlier builds and no larger supercell, a blind test passed our mark on 28 levels of Ti to Cu, nearly all in tetrahedral semiconductors, whose depths were 0.18 eV from measured ones on average (21% of the mean depth), though both in gaps of over 3.5 eV were 0.8 eV too high. Formation energies were checked only for 8 interstitial 3d metals in Si, and were 0.43 eV (16%) from measured ones on average, and mostly too low.", "formation_energies": "They are VASP's, all lowered by 0.01 eV, which is our DFT code's difference from it on single points at a charge of 0, each with its own elements. That is because VASP's PAW files here are lighter."}, "values": {"host_band_gap_in_HSE06_eV": 1.41, "stable_charges": [1, 0, -1], "further_charges_may_be_stable": true, "transition_levels": [{"charges": "+1/0", "above_valence_band_eV": 0.12, "below_conduction_band_eV": 1.29}, {"charges": "0/-1", "above_valence_band_eV": 0.91, "below_conduction_band_eV": 0.5}], "formation_energy_with_fermi_level_at_valence_band_top_eV": {"+1": 0.53, "0": 0.65, "-1": 1.56, "-2": 3.15, "-3": 4.8}, "formation_energy_with_fermi_level_in_mid_gap_eV": 0.65, "growth_for_these_energies": {"favours_the_defect": "most", "chemical_potentials_from_elements_at_0_K_eV": {"Fe": -0.64, "Sb": -0.44}, "in_equilibrium_with": ["solid FeSe₂ from the Materials Project", "solid Fe₅Se₆ from our own calculations"]}, "unpaired_electrons": {"+1": 4, "0": 5, "-1": 4}, "capture_of_a_carrier": {"check_of_the_relaxation_energy": {"method": "r²SCAN+rVV10 in VASP, on its own structures, corrected for each cell's size", "in_the_first_supercell_at_one_k_point_eV": 0.2, "in_120_atoms_with_four_k_points_eV": 0.2}, "charge_before": -1, "captures": "hole", "zero_phonon_line_eV": 0.91, "relaxation_energy_eV": 0.2, "mean_phonon_energy_meV": 19, "huang_rhys_factor": 10.5, "classical_barrier_to_nonradiative_capture_eV": 0.65, "emission_peak_if_radiative_eV": 0.72, "emission_width_at_300_K_eV": 0.24}}, "bader_charges": {"method": "Bader's partition of r²SCAN+rVV10's density in our DFT code, on VASP's structures and spins, in units of e. They are usually much smaller than formal charges.", "by_the_cell's_charge": {"+1": {"guest": 1.01, "atom_that_it_replaces": 1.0, "nearest_neighbours": [{"element": "Se", "count": 5, "mean_charge": -0.61, "in_the_perfect_crystal": -0.67}]}, "0": {"guest": 1.1, "atom_that_it_replaces": 1.0, "nearest_neighbours": [{"element": "Se", "count": 5, "mean_charge": -0.69, "in_the_perfect_crystal": -0.67}]}, "−1": {"guest": 0.96, "atom_that_it_replaces": 1.0, "nearest_neighbours": [{"element": "Se", "count": 5, "mean_charge": -0.73, "in_the_perfect_crystal": -0.67}]}}}, "second_code": {"method": "Our DFT code repeated the stable states in r²SCAN+rVV10 as single points on VASP's structures and spins, with its own PAW files and its own energies of the elements. It then searched each for a lower electronic state, with the spin free and the atoms held. The structures, the band edges, any change in a larger supercell and any hydrogen-like estimate are taken from the first calculation, so those aren't checked.", "levels_above_valence_band": {"(+1/0)": {"VASP_eV": 0.12, "dft_eV": 0.12, "difference_as_percent_of_the_gap": 0.5}, "(0/−1)": {"VASP_eV": 0.91, "dft_eV": 0.91, "difference_as_percent_of_the_gap": -0.4}}, "formation_energy_from_the_elements_in_mid_gap": {"VASP_eV": 0.46, "dft_eV": 0.45, "difference_as_percent": -2.4}, "search_by_charge": {"+1": "It found no state more than 0.05 eV lower.", "0": "It found no state more than 0.05 eV lower.", "−1": "It found no state more than 0.05 eV lower."}}}, "HSE06": {"method": {"name": "HSE06 supercell at one k-point, with the atoms relaxed from where r²SCAN+rVV10 left them after a search in PBEsol, and also from where the other hybrid did, and corrected for its size, with r²SCAN+rVV10's changes of energy in a larger supercell of 120 atoms at four k-points", "program": "Our DFT code, after the semilocal runs in VASP 6.6.1, with our own scripts for the search, the relaxations and the size correction", "known_error": "As it's run here, against 45 measured levels of 3d metals on a site (19 in Si or Ge), this method was 0.18 eV off on average, or 16% of the gap (101% at worst), where guessing mid-gap is 24% off. Any that it didn't find in the gap (7) count as at its edge. That missed our pass mark, since it often mistook the change from one guest to another. As it's run here, 30 levels of 3d metals were 0.18 eV from measured ones on average, or 21% of their mean depth. Any that it didn't find in the gap (5) count as at its edge. The tests of the method as it's run here weren't blind: the calculation, and our rules for which values count, were refined after results on those cases had been seen, though nothing was fitted to them."}, "values": {"host_band_gap_eV": 1.44, "stable_charges": [0, -1], "transition_levels": [{"charges": "0/-1", "above_valence_band_eV": 0.47, "below_conduction_band_eV": 0.97}], "capture_of_a_carrier": {"charge_before": 0, "captures": "electron", "zero_phonon_line_eV": 0.97, "relaxation_energy_eV": 0.29, "mean_phonon_energy_meV": 19, "huang_rhys_factor": 15.7, "classical_barrier_to_nonradiative_capture_eV": 0.38, "emission_peak_if_radiative_eV": 0.67, "emission_width_at_300_K_eV": 0.3}}, "second_code": {"method": "For a random sample, VASP repeated this study in HSE06 with its own PAW files, from the same structures of r²SCAN's, which it relaxed. It shares the host's gap, the step from the supercell's k-point to the valence-band top, the permittivity and r²SCAN's changes in a larger supercell. It tried only the spins that r²SCAN had, and made no search for a lower state.", "levels_above_valence_band": {"(0/−1)": {"dft_eV": 0.47, "VASP_eV": 0.46, "difference_as_percent_of_the_gap": -0.8}}, "formation_energy_from_the_elements_in_mid_gap": {"dft_eV": -0.36, "VASP_eV": -0.39, "difference_as_percent": -8.3}}}, "DD-RSH-CAM": {"method": {"name": "DD-RSH-CAM supercell at one k-point, with the atoms relaxed from where r²SCAN+rVV10 left them after a search in PBEsol, and corrected for its size, with r²SCAN+rVV10's changes of energy in a larger supercell of 120 atoms at four k-points", "program": "Our DFT code, after the semilocal runs in VASP 6.6.1, with our own scripts for the search, the relaxations and the size correction", "known_error": "As it's run here, against 42 measured levels of 3d metals on a site (19 in Si or Ge), this method was 0.23 eV off on average, or 19% of the gap (89% at worst), where guessing mid-gap is 24% off. Any that it didn't find in the gap (7) count as at its edge. That missed our pass mark, since it often mistook the change from one guest to another. It gave no value for 3 more. As it's run here, 27 levels of 3d metals were 0.44 eV from measured ones on average, or 51% of their mean depth. We count that as a miss. Any that it didn't find in the gap (7) count as at its edge. It gave no value for 3 more, which may be the harder ones. The tests of the method as it's run here weren't blind: the calculation, and our rules for which values count, were refined after results on those cases had been seen, though nothing was fitted to them."}, "values": {"stable_charges": null, "transition_levels": null}, "second_code": {"method": "For a random sample, VASP repeated this study in DD-RSH-CAM with its own PAW files, from the same structures of r²SCAN's, which it relaxed. It shares the host's gap, the step from the supercell's k-point to the valence-band top, the permittivity and r²SCAN's changes in a larger supercell. It tried only the spins that r²SCAN had, and made no search for a lower state."}}}, "formation_energy_from_the_elements_in_mid_gap": {"about": "The guest comes from its element at 0 K, and any atom that it replaces returns to its own, so no compound limits their chemical potentials. The Fermi level is in the middle of HSE06's gap, and each method has its own lowest charge there. The elements have r²SCAN's structures and magnetic orders in each method, but for weak moments and moves worth under 0.05 eV, and any change that r²SCAN found in a larger supercell is added in each. Unless it's noted otherwise, the r²SCAN and rev-vdW-DF2 values are VASP's, shifted by our DFT code's difference from it on single points in r²SCAN. The HSE06 value comes from the same code and supercells as its levels, with no dispersion forces. The rev-vdW-DF2 value comes from single points in VASP on r²SCAN's structures and spins, at each charge within 0.5 eV of the lowest in r²SCAN. HSE06's and rev-vdW-DF2's formation energies haven't been checked against measurements. The charge in mid-gap is 0 in r²SCAN+rVV10, −1 in HSE06, 0 in rev-vdW-DF2. HSE06's value rests on elemental Fe, and a hybrid is poorly suited to a magnetic metal.", "r²SCAN+rVV10": {"program": "VASP, shifted towards our DFT code", "charge": 0, "energy_eV": 0.45}, "HSE06": {"program": "our DFT code", "charge": -1, "energy_eV": -0.36, "by_charge_with_fermi_level_at_valence_band_top_eV": {"0": -0.12, "−1": 0.36}}, "rev-vdW-DF2": {"program": "VASP, shifted towards our DFT code", "charge": 0, "energy_eV": 0.91}, "agreement": {"on_the_sign": "they disagree", "spread_eV": 1.27, "spread_as_percent_of_the_mean_size": 222}}, "explaining_quantities": {"about": "These are for the first supercell, and the charges that came out stable, except those whose energy is only an estimate. Each functional relaxes from the last one's structure, and stops once it's predicted to gain under 8 meV more (16 in r²SCAN, after its first step), so distances may be a few hundredths of an Å off its own minimum, or still the last one's. One k-point can split bonds that should be equal, by as much as 6% for a soft centre in a narrow gap, and so a splitting of that size doesn't show a real distortion. A guest's move off its site may be false too. Orbitals are Kohn–Sham ones at the supercell's one k-point, which misses the band edges, and count from that functional's own valence-band top with no correction for the cell's charge, so they aren't transition levels. The nearest atoms needn't all be bonded.", "host_band_edges_on_r²SCAN+rVV10's_structure_with_the_mean_potentials_aligned": {"r²SCAN+rVV10": {"valence_band_top_eV": 0.0, "conduction_band_bottom_eV": 1.09}, "HSE06": {"valence_band_top_eV": -0.21, "conduction_band_bottom_eV": 1.21}}, "host_static_permittivity_in_r²SCAN_principal_values": [12.8, 101.4, 108.6], "r²SCAN+rVV10": {"moments_and_shares": "within VASP's atomic spheres", "nearest_atoms_of_the_replaced_atom_Å": {"Se": [2.6, 2.8, 2.81, 2.99, 3.01]}, "by_charge": {"+1": {"nearest_atoms_Å": {"Se": [2.37, 2.45, 2.46, 2.49, 2.51]}, "guest_off_its_site_Å": 0.65, "largest_move_of_a_host_atom_Å": 0.49, "the_cell's_moment_μB": 4, "moment_on_the_guest_μB": 3.2, "highest_filled_orbital": {"eV": -0.05, "percent_on_the_guest": 2}, "lowest_empty_orbital": {"eV": 0.08, "percent_on_the_guest": 28}}, "0": {"nearest_atoms_Å": {"Se": [2.35, 2.57, 2.57, 2.63, 2.63]}, "guest_off_its_site_Å": 0.62, "largest_move_of_a_host_atom_Å": 0.38, "the_cell's_moment_μB": 5, "moment_on_the_guest_μB": 3.65, "highest_filled_orbital": {"eV": -0.09, "percent_on_the_guest": 1}, "lowest_empty_orbital": {"eV": 0.84, "percent_on_the_guest": 84}}, "-1": {"nearest_atoms_Å": {"Se": [2.43, 2.63, 2.63, 2.68, 2.69]}, "guest_off_its_site_Å": 0.54, "largest_move_of_a_host_atom_Å": 0.36, "the_cell's_moment_μB": 4, "moment_on_the_guest_μB": 3.41, "highest_filled_orbital": {"eV": 0.68, "percent_on_the_guest": 85}, "lowest_empty_orbital": {"percent_on_the_guest": 8}}}}, "HSE06": {"moments_and_shares": "Hirshfeld's and Voronoi's, in our DFT code", "nearest_atoms_of_the_replaced_atom_Å": {"Se": [2.58, 2.79, 2.8, 2.97, 2.99]}, "by_charge": {"0": {"nearest_atoms_Å": {"Se": [2.36, 2.58, 2.59, 2.63, 2.63]}, "guest_off_its_site_Å": 0.6, "largest_move_of_a_host_atom_Å": 0.38, "the_cell's_moment_μB": 5, "moment_on_the_guest_μB": 3.88, "highest_filled_orbital": {"eV": -0.12, "percent_on_the_guest": 0}, "lowest_empty_orbital": {"eV": 1.55, "percent_on_the_guest": 40}}, "-1": {"nearest_atoms_Å": {"Se": [2.46, 2.66, 2.66, 2.71, 2.72]}, "guest_off_its_site_Å": 0.51, "largest_move_of_a_host_atom_Å": 0.39, "the_cell's_moment_μB": 4, "moment_on_the_guest_μB": 3.6, "highest_filled_orbital": {"eV": -0.06, "percent_on_the_guest": 12}, "lowest_empty_orbital": {"eV": 1.79, "percent_on_the_guest": 1}}}}}, "structure": {"host": {"relaxed_in": "r²SCAN+rVV10", "relaxed_by": "our DFT code", "cell": {"a": 12.011, "b": 3.989, "c": 11.609}, "sites": [["Sb", "4c", 0.0304, 0.25, 0.171], ["Sb", "4c", 0.3552, 0.25, 0.9615], ["Se", "4c", 0.0531, 0.25, 0.6286], ["Se", "4c", 0.2104, 0.25, 0.3061], ["Se", "4c", 0.3721, 0.25, 0.5542]], "starting_structure": "a measured one from the Crystallography Open Database"}, "defect_in_r²SCAN+rVV10": {"supercell_vectors_Å": [[0.0, 0.0, -11.609], [0.0, -11.966, 0.0], [-12.011, 0.0, 0.0]], "the_16_nearest_atoms_from_the_guest_by_charge_Å": {"+1": [["Se", 2.11, 0.0, -1.08], ["Se", -1.18, 1.65, -1.38], ["Se", -1.19, -1.67, -1.36], ["Se", 0.41, -1.7, 1.77], ["Se", 0.41, 1.73, 1.77], ["Sb", 2.93, -1.96, 0.98], ["Sb", 2.93, 1.99, 0.98], ["Sb", 0.85, 1.94, -3.18], ["Sb", 0.84, -1.97, -3.2], ["Sb", -0.6, -3.92, 0.2], ["Sb", -0.59, 3.92, 0.19], ["Se", -3.29, 1.95, 1.28], ["Se", -3.31, -2.08, 1.28], ["Se", 1.79, -4.01, -0.87], ["Se", 1.79, 4.02, -0.89], ["Se", -0.37, -0.02, -4.55]], "0": [["Se", 2.1, 0.0, -1.06], ["Se", -1.24, 1.75, -1.42], ["Se", -1.25, -1.76, -1.4], ["Se", 0.46, 1.78, 1.87], ["Se", 0.46, -1.78, 1.88], ["Sb", 2.93, -1.97, 1.01], ["Sb", 2.94, 2.0, 1.0], ["Sb", 0.8, 1.95, -3.15], ["Sb", 0.79, -2.0, -3.16], ["Sb", -0.58, 3.89, 0.2], ["Sb", -0.58, -3.9, 0.21], ["Se", -3.26, 1.92, 1.29], ["Se", -3.29, -2.11, 1.29], ["Se", 1.8, 4.01, -0.87], ["Se", 1.8, -4.01, -0.86], ["Se", -0.37, -0.02, -4.54]], "-1": [["Se", 2.17, 0.0, -1.09], ["Se", -1.22, -1.83, -1.44], ["Se", -1.21, 1.82, -1.46], ["Se", 0.55, -1.83, 1.89], ["Se", 0.55, 1.83, 1.9], ["Sb", 2.96, -1.95, 0.92], ["Sb", 2.97, 1.98, 0.92], ["Sb", 0.83, 1.96, -3.16], ["Sb", 0.82, -2.0, -3.15], ["Sb", -0.53, 3.89, 0.17], ["Sb", -0.54, -3.9, 0.19], ["Se", -3.2, 1.93, 1.26], ["Se", -3.23, -2.1, 1.27], ["Se", 1.84, -4.01, -0.89], ["Se", 1.85, 4.01, -0.89], ["Se", -0.31, -0.02, -4.56]]}}}, "notes": {"on all the methods": ["Charges from +3 to −3 were calculated, in a supercell of 60 atoms whose images lie 11.6 Å apart. There, at one mean-value k-point, away from Γ, VASP relaxed 169 defect structures with PBEsol, and then, with r²SCAN+rVV10, the best at each charge that the defect held. A relaxation stops, often at its first step in the second functional, once it is predicted to gain under 4 meV more in the first or 8 meV in the second (16 after its first step), and that gain is counted. One that runs out of steps may have up to 50 meV left. The size correction (after Kumagai and Oba) uses a static permittivity of 13 to 109 by axis. Of the structures in PBEsol, 32 began from random distortions on the reported site, at charges of +1, 0, −1 and −2, and one of these came to no usable end. Where PBEsol left other forms near the best there, the lowest few were relaxed in r²SCAN+rVV10 too. Last, four in PBEsol began from the best structure of a nearby charge. That stage, with its finds carried to nearby charges, lowered the first supercell's own state by 0.08 eV at −2 and 1.12 eV at −3. Since the first supercell's size can decide between close structures, one more of them, at a charge of −1, was relaxed in r²SCAN+rVV10 in a larger one too. No clearly lower state came of that. Each of two sites of Sb had its own search through the charges. The numbers here are for the site Sb2, on which the defect costs least in r²SCAN+rVV10, to within 0.05 eV, at a charge of 0.", "An element's sites are numbered in the order in which the structure lists them.", "Every value leaves out spin–orbit coupling, which in r²SCAN+rVV10 narrows the host's gap by 0.09 eV (8%).", "The host was relaxed with its symmetry kept. On a coarser k-mesh that both codes took, VASP's gap with the supercell's PAW files differs from our DFT code's in HSE06 by −0.030 eV (−2.1%), and in DD-RSH-CAM by −0.054 eV (−4.0%). The conduction-band bottom is set by our DFT code's gap, so depths below it from VASP's cells would change by as much against VASP's own.", "DD-RSH-CAM's share of exact exchange comes from the electronic permittivity in r²SCAN, and wasn't made self-consistent. Fitted to the screening in the random-phase approximation on r²SCAN's bands, its inverse range is 1.19 Å⁻¹.", "The search can still miss a lower structure. In 91 settled defects of a random sample, twelve further random starting structures at each charge that they held lowered the least energy at some Fermi level by over 0.1 eV in 11, in r²SCAN's first supercell. The median of those falls was 0.4 eV (17% of the gap), and the largest 1.9 eV. Counting unstable charges too, 27 of 424 states fell by over 0.1 eV. This record's values include no such further random structures.", "At a charge of −2, the stage with random starts replaced the search's earlier state, for a gain of under 0.5 eV. That earlier state didn't go on to any larger supercell or hybrid, where it could be the lower. ", "To scale any error here, 0.1 eV is 7.1% of this crystal's gap in HSE06. The tests and other runs of ours that the methods' notes cite mostly used earlier builds of the programs."], "on r²SCAN+rVV10": ["Aligned by the mean electrostatic potential, HSE06's valence-band top lies 0.21 eV below r²SCAN+rVV10's, and its conduction-band bottom 0.12 eV above r²SCAN+rVV10's, whose gap is 1.09 eV with the supercell's settings. Unless it is said below, a deep level stays put while those edges move, so its depth changes by that edge's shift.", "With r²SCAN+rVV10, VASP also relaxed the states that are stable or nearly so in a larger supercell, of 120 atoms whose images lie 16.7 Å apart, and corrected them likewise. That changed their energies by −0.09 eV at +1, −0.02 eV at 0, +0.02 eV at −1, +0.09 eV at −2 and +0.23 eV at −3. In that cell they and the perfect crystal were last relaxed with four k-points in place of one, which by itself changed their energies by up to 0.04 eV, except that a state with a trapped or a widely spread carrier kept one, and takes that change from a state without it. The results include those changes, while the structures and the relaxation that follows a capture are the first cell's. Any other charge takes the change of the nearest one that was repeated. Counting from the valence-band top, the first cell alone gave (+1/0) at 0.05 eV; (0/−1) at 0.87 eV.", "At a charge of −1, with four unpaired electrons and 92% of the atoms' spin on one Fe, it has 5 Se at 2.43 to 2.69 Å, where Sb had 5 Se at 2.60 to 2.99 Å, and lies 0.5 Å off the site. At a charge of 0, with five unpaired electrons and 83% of the atoms' spin on one Fe, it has 5 Se at 2.35 to 2.63 Å, where Sb had 5 Se at 2.60 to 2.99 Å, and lies 0.6 Å off the site. At a charge of +1, with four unpaired electrons and 87% of the atoms' spin on one Fe, it has 5 Se at 2.37 to 2.51 Å, where Sb had 5 Se at 2.60 to 2.99 Å, and lies 0.6 Å off the site.", "At a charge of −1 the defect can capture a hole from the valence-band top, which frees 0.91 eV. The atoms then move, by 2.7 amu^½ Å in mass-weighted distance, and give 0.20 eV to phonons, so the emission peaks at 0.72 eV. Of that relaxation, 0.10 eV is the correction for the cell's size, mostly for the ions' polarisation beyond it. The motion and its forces are only those within the cell. By the forces that set off that motion, the phonons' mean energy is 19 meV, and so the Huang–Rhys factor is 10. That makes the band 0.14 eV wide at half its height in the cold, and 0.24 eV at 300 K. The two states' parabolas cross 0.65 eV up, which is the classical barrier to capture without light. Any error in HSE06's gap passes into these energies. Stiff modes rule the phonons' mean energy, so the Huang–Rhys factor is a lower bound. This isn't the light of a transition within Fe's own d or f shells, which wasn't calculated. In our tests of an earlier version of this method in GaN, emission peaks were 0.15 to 0.9 eV too low, or 4 to 26% of its gap.", "Where Fe has a partly filled d or f shell, its levels are less sure, since r²SCAN misplaces such a shell. At a charge of +3 a state with four unpaired electrons lay lowest in PBEsol, but had some of its charge in a band. So the one that was kept, with no unpaired electrons, may be an excited state, and that charge more stable than it seems.", "The levels on the other site are only for information, and are from r²SCAN+rVV10's energies in the first supercell, counted from HSE06's valence-band top.", "These further numbers aren't settled. A state at a charge of +2 isn't counted, since some of the charge is in a band. If it is counted, then by r²SCAN+rVV10's own states, at +3, +2, +1, 0, −1, −2 and −3, (+2/+1) lies 0.02 eV above the valence-band top. A carrier in a wide orbital is counted from its band edge there, and moves with it from r²SCAN to HSE06. The energy of so spread a hole depends on the cell. At its one k-point, the perfect crystal's highest filled level lies 0.11 eV below the valence-band top.", "No formation energy is given at a charge of +3, where the spin that lay lowest in PBEsol had some of its charge in a band, so that the one that was kept may be an excited state.", "At a charge of −3, where it isn't stable, the last carriers may be the band's own, which only so small a cell holds near the defect. The level (+1/0) lies inside r²SCAN's own valence band, and would leave the gap if it moved with that edge to HSE06's.", "The chemical potentials rest on energies at 0 K in r²SCAN+rVV10, by our DFT code, of the elements, the host and any competing phases, each relaxed within its symmetry and searched for lower magnetic states in small cells. Those phases were picked from lists of known and predicted crystals by earlier calculations and learned potentials' estimates, so one may have been missed. Unmeasured cells that seem to be only the host with a little of the guest weren't counted.", "The potentials depend on a compound of which our lists have no measured structure. If it isn't really so stable, the defect would usually cost less.", "Only the nearest neighbours are listed, so longer bonds may be left out."], "on HSE06": ["Our DFT code then relaxed the perfect cell and eight of the defect's structures in HSE06, on the same lattice but without dispersion forces. The perfect cell's atoms moved by up to 0.03 Å, which gained 0.14 eV, and the defect's structures were given the same moves beforehand. The valence-band top and the gap of 1.44 eV are HSE06's by our DFT code for the crystal's own cell, whose atoms were relaxed likewise, but on a k-mesh and with its symmetry kept. That widened the gap by 0.03 eV.", "At each structure's end our DFT code searched for a lower electronic state, with the net spin free. The atoms were held in that search, so it can miss a state that is lower only once they have moved. For the states that count it found none more than 0.03 eV lower.", "At a charge of −1 the defect was also relaxed from the structure and spin that it has in DD-RSH-CAM, which gave no clearly lower state that it holds tightly.", "With r²SCAN+rVV10, VASP also relaxed the states that are stable or nearly so in a larger supercell, of 120 atoms whose images lie 16.7 Å apart, and corrected them likewise. That changed their energies by −0.09 eV at +1, −0.02 eV at 0, +0.02 eV at −1, +0.09 eV at −2 and +0.23 eV at −3. In that cell they and the perfect crystal were last relaxed with four k-points in place of one, which by itself changed their energies by up to 0.04 eV, except that a state with a trapped or a widely spread carrier kept one, and takes that change from a state without it. HSE06 wasn't run in that cell, and its energies at those charges are given the same changes. Any other charge takes the change of the nearest one that was repeated.", "As the Fermi level rises through the gap, the defect's charge goes from 0 to −1. (0/−1) lies 0.47 eV above the valence-band top and 0.97 eV below the conduction-band bottom. No positive state was found to be stable in the gap.", "Counting from the valence-band top, the study from r²SCAN+rVV10's energies, in HSE06's gap of 1.41 eV on r²SCAN's structure, has (+1/0) at 0.12 eV; (0/−1) at 0.91 eV.", "At a charge of −1, with four unpaired electrons and 90% of the atoms' spin on one Fe, it has 5 Se at 2.46 to 2.72 Å, where Sb had 5 Se at 2.57 to 2.98 Å, and lies 0.5 Å off the site. At a charge of 0, with five unpaired electrons and 78% of the atoms' spin on one Fe, it has 5 Se at 2.36 to 2.63 Å, where Sb had 5 Se at 2.57 to 2.98 Å, and lies 0.6 Å off the site.", "In HSE06 some of the charge is in a band at a charge of +3, +1 and −3, so those are left out.", "The defect's own relaxation in HSE06 gained 0.02 eV at 0, 0.04 eV at −1 and 0.12 eV at −2.", "At a charge of 0 the defect can capture an electron from the conduction-band bottom, which frees 0.97 eV. The atoms then move, by 3.2 amu^½ Å in mass-weighted distance, and give 0.29 eV to phonons, so the emission peaks at 0.67 eV. Of that relaxation, 0.11 eV is the correction for the cell's size, mostly for the ions' polarisation beyond it. The motion and its forces are only those within the cell. By the forces that set off that motion, the phonons' mean energy is 19 meV, and so the Huang–Rhys factor is 16. That makes the band 0.18 eV wide at half its height in the cold, and 0.30 eV at 300 K. The two states' parabolas cross 0.38 eV up, which is the classical barrier to capture without light. Any error in HSE06's gap passes into these energies. Stiff modes rule the phonons' mean energy, so the Huang–Rhys factor is a lower bound. This isn't the light of a transition within Fe's own d or f shells, which wasn't calculated. This hybrid's light, as it's calculated here, wasn't checked against measurement. This capture's relaxation rests on one k-point in the first supercell, and has no usable check on more. ", "Where Fe has a partly filled d or f shell, its levels are less sure, since its starting structures and spins come from semilocal functionals, and a hybrid too can misplace such a shell.", "The levels on the other site are only for information, and are from r²SCAN+rVV10's energies in the first supercell, counted from HSE06's valence-band top.", "These further numbers aren't settled. States at a charge of +3 and +1 aren't counted, since some of the charge is in a band. If they are counted, then by HSE06's own states, at +3, +1, 0, −1, −2 and −3, (+3/+1) lies 0.08 eV above the valence-band top, and (+1/0) lies 0.09 eV above the valence-band top. The energy of so spread a hole depends on the cell. At its one k-point, the perfect crystal's highest filled level lies 0.12 eV below the valence-band top, and the hole gains up to 0.08 eV by exchange with itself.", "Only the nearest neighbours are listed, so longer bonds may be left out."], "on DD-RSH-CAM": ["Our DFT code then relaxed the perfect cell and seven of the defect's structures in DD-RSH-CAM, on the same lattice but without dispersion forces. The perfect cell's atoms moved by up to 0.03 Å, which gained 0.07 eV, and the defect's structures were given the same moves beforehand. The valence-band top and the gap of 1.37 eV are DD-RSH-CAM's by our DFT code for the crystal's own cell, whose atoms were relaxed likewise, but on a k-mesh and with its symmetry kept. That widened the gap by 0.02 eV. DD-RSH-CAM's share of exact exchange falls from 100% at short range to 7% at long range, which is the inverse of the crystal's electronic permittivity, and is half way between at 0.4 Å.", "At each structure's end our DFT code searched for a lower electronic state, with the net spin free. The atoms were held in that search, so it can miss a state that is lower only once they have moved. For the states that count it found none more than 0.03 eV lower.", "With r²SCAN+rVV10, VASP also relaxed the states that are stable or nearly so in a larger supercell, of 120 atoms whose images lie 16.7 Å apart, and corrected them likewise. That changed their energies by −0.09 eV at +1, −0.02 eV at 0, +0.02 eV at −1, +0.09 eV at −2 and +0.23 eV at −3. In that cell they and the perfect crystal were last relaxed with four k-points in place of one, which by itself changed their energies by up to 0.04 eV, except that a state with a trapped or a widely spread carrier kept one, and takes that change from a state without it. DD-RSH-CAM wasn't run in that cell, and its energies at those charges are given the same changes. Any other charge takes the change of the nearest one that was repeated.", "Its levels in DD-RSH-CAM aren't settled, since not every run finished soundly.", "Counting from the valence-band top, the study from r²SCAN+rVV10's energies, in HSE06's gap of 1.4 eV, has (+1/0) at 0.12 eV; (0/−1) at 0.91 eV. That puts (+1/0) 1.29 eV and (0/−1) 0.50 eV below HSE06's conduction-band bottom.", "These further numbers aren't settled. States at a charge of +3 and +1 aren't counted, since some of the charge is in a band. If they are counted, then by DD-RSH-CAM's own states, at +3, +1, 0, −1 and −2, (+3/+1) lies 0.09 eV above the valence-band top, (+1/0) lies 0.10 eV above the valence-band top and (0/−1) lies 0.35 eV above the valence-band top. The energy of so spread a hole depends on the cell. At its one k-point, the perfect crystal's highest filled level lies 0.12 eV below the valence-band top, and the hole gains up to 0.11 eV by exchange with itself."]}, "run_times": ["HSE06 single point, with a search for lower states, in our DFT code, 2 runs (60 atoms): 868 to 1,323 s each on 8 vCPUs (Intel Xeon).", "HSE06 relaxation, with a search for lower states, in our DFT code, 9 runs (60 atoms): 1,170 to 7,182 s each on 8 vCPUs (Intel Xeon).", "HSE06 band edges of the host in our DFT code, 2 runs (20 atoms): 50 to 68 s each on 16 vCPUs (Intel Xeon).", "HSE06 relaxation of the host's own cell in our DFT code (20 atoms): 90 s on 8 vCPUs (AMD EPYC).", "DD-RSH-CAM single point, with a search for lower states, in our DFT code (60 atoms): 971 s on 8 vCPUs (Intel Xeon).", "DD-RSH-CAM relaxation, with a search for lower states, in our DFT code, 7 runs (60 atoms): 1,467 to 23,922 s each on 8 vCPUs (AMD EPYC, Intel Xeon).", "DD-RSH-CAM band edges of the host in our DFT code, 2 runs (20 atoms): 86 to 98 s each on 16 vCPUs (AMD EPYC, Intel Xeon).", "DD-RSH-CAM relaxation of the host's own cell in our DFT code (20 atoms): 147 s on 8 vCPUs (AMD EPYC).", "DD-RSH-CAM relaxation, with a search for lower states, in our DFT code, which ended unfinished: 21,676 s on 8 vCPUs (Intel Xeon).", "HSE06 single point of a reference in our DFT code, 2 runs (1 to 2 atoms): 23 to 43 s each on 8 vCPUs (AMD EPYC).", "r²SCAN+rVV10 single point, with a search for lower states, in our DFT code, 4 runs (60 atoms): 112 to 375 s each on 8 vCPUs (Intel Xeon).", "r²SCAN+rVV10 single point of a reference in our DFT code, 2 runs (1 to 2 atoms): 4 s each on 8 vCPUs (AMD EPYC)."]}